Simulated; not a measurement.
{"formula": "Ca2NiN2", "space_group": "I4/mmm", "property": "effective masses", "method": {"name": "r²SCAN without spin–orbit coupling or phonons, as the bare bands' conductivity masses, averaged over each edge's carriers at 300 K", "program": "The DFT code and BoltzTraP2 26.3.1", "known_error": "We have no test on magnets or on bands as narrow as its electrons', whose masses depend strongly on the functional, and whose real carriers often hop as small polarons."}, "notes": ["A carrier's mass is the harmonic mean over directions.", "The distance to the next band is the least at one k-point, among the states within 0.1 eV of the edge.", "The masses are averaged over magnetic domains.", "The moments are held in their order, which a real crystal may have lost at 300 K. Another order, even of nearly the same energy, can halve or double a heavy mass.", "The remaining notes are on the crystal's structure and ground state.", "r²SCAN can choose the wrong magnetic order, or give one to a crystal that really has none."], "caution": "Some of these results are doubtful; see the notes after them.", "structure": {"cell": {"a": 3.558, "c": 12.084}, "sites": [["Ca", "4e", 0, 0, 0.3473], ["Ni", "2a", 0, 0, 0], ["N", "4e", 0, 0, 0.1444]], "relaxed_in": "r²SCAN", "starting_structure": "a measured one from the Crystallography Open Database"}, "values": {"electron_mass_mₑ": 3.7, "electron_masses_by_direction_mₑ": {"in the ab plane": 5.7, "along c": 2.2}, "electron_density_of_states_mass_mₑ": 9.2, "effective_density_of_conduction_states_at_300_K_per_cm3": 7e+20, "distance_to_the_next_conduction_band_of_its_spin_eV": 0.0, "hole_mass_mₑ": 1.0, "hole_masses_by_direction_mₑ": {"in the ab plane": 1.3, "along c": 0.72}, "hole_density_of_states_mass_mₑ": 1.3, "effective_density_of_valence_states_at_300_K_per_cm3": 3.9e+19, "distance_to_the_next_valence_band_of_its_spin_eV": 0.16}, "ground_state": {"method": "r²SCAN", "program": "dft", "energy_above_hull_meV_per_atom": 0, "magnetic_order": "antiferromagnetic"}, "notes_on_the_results": {"notes": ["The gap of these bands, 0.93 eV, is well under HSE06's, 2.42, but HSE06 can overstate the gaps of such compounds, so either may be the nearer.", "The magnetic cell is twice as large as the crystal's primitive cell. That folds the bands, so the next band can be the same one, brought from another wavevector.", "The remaining notes are on the crystal's structure and ground state.", "Without a U, the gap in r²SCAN of a compound with moments on an open d shell can be several times too narrow."]}, "run_times": {"this_property": ["r²SCAN single point with band energies, 5 runs (10 atoms, 256 k-points, spin-polarised): from 11 s (bands at 252 k-points) to 62 s (bands at 320 k-points) on 16 vCPUs, summing to 1.9 min.", "BoltzTraP2, band interpolation and Boltzmann transport (10 atoms, 10 bands, 572 irreducible k-points): 5 s on 4 vCPUs (AMD EPYC).", "Together these used 31 vCPU-minutes."]}}